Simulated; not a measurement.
{"formula": "CdMoF6", "space_group": "R-3", "property": "orbital make-up of the electronic states", "method": {"name": "r²SCAN+U (U = 2.7 eV on Mo), with Löwdin's projections of the states", "program": "our DFT code", "known_error": "In our tests on eleven compounds of Cr to Ni, VASP's U, which acts on other orbitals than our DFT code's, gave the d states 1 to 9 points more of the valence edge, in one made the lowest empty state another band's, and moved the d states' centre up by up to 0.4 eV and the anion's p down by up to 0.6 in the five where those were compared, while another choice of orbitals often changes a share by 10 to 60% of itself."}, "notes": ["Our DFT code projects the states on free atoms' orbitals, made orthogonal by Löwdin's method, and our own script averages over energy, so counts and shares are approximate.", "A shell's centre is the mean energy of the middle 80% of its filled states, over all its element's atoms, and its marks are the means around their 10% and 90% points. Its count includes its share of the bonds, so a formally empty shell has one too.", "What a shell has below the lowest energy that is counted, as in the 2s bands of N, O and F, is left out, so its count can be short.", "In our tests against measurement (in arXiv:1505.05245 and arXiv:2007.11150), r²SCAN put the d states of Zn and Cd 1.6 to 3.2 eV too high.", "Energies are from the valence-band top, and states are counted down to −12 eV, or −17 for Cd 4d. A shell may have gaps between its marks, so its centre is a mean and needn't be a level. Weight in a distant band can pull a mark far out, and the centre too.", "The U lowers the filled states of the shell that it acts on and raises the empty ones, so these figures depend on its size.", "The shares of the highest filled and the lowest empty state are means over any states that are degenerate with them. Those within 0.3 eV can differ, since a flatter band nearby can outweigh that state.", "The rest of the states lies in shells that aren't named, such as most elements' outer s, or in no orbital, as between the atoms. Most metals' empty p shells aren't projected on, so their neighbours' counts and shares take in part of that weight.", "The remaining notes are on the crystal's structure and ground state.", "The gap in r²SCAN+U may be too narrow, but a U on Mo or W can also open a gap in a crystal that is really a metal.", "r²SCAN+U can choose the wrong magnetic order, or give one to a crystal that really has none."], "caution": "The crystal's structure or ground state is in some doubt; see the notes after the results.", "structure": {"cell": {"a": 5.215, "c": 15.041}, "sites": [["Cd", "3a", 0, 0, 0], ["Mo", "3b", 0, 0, 0.5], ["F", "18f", 0.027, 0.3709, 0.2453]], "relaxed_in": "r²SCAN+U (U = 2.7 eV on Mo)", "starting_structure": "a calculated one, made by putting other elements into a structure from the Materials Project or the Crystallography Open Database and relaxing it with the learned potential PET-OMat"}, "values": {"filled_shells": {"Cd 4d": {"electrons_per_atom": 9.9, "centre_eV": -6.77, "lower_mark_eV": -7.7, "upper_mark_eV": -4.1}, "Mo 4d": {"electrons_per_atom": 3.4, "centre_eV": -3.75, "lower_mark_eV": -6.7, "upper_mark_eV": -0.1}, "F 2p": {"electrons_per_atom": 5.6, "centre_eV": -4.22, "lower_mark_eV": -6.3, "upper_mark_eV": -3.0}}, "shares_within_0.3_eV_of_the_valence_band_top_percent": {"Mo 4d": 58, "F 2p": 37, "Cd 4d": 1, "the rest": 4}, "shares_within_0.3_eV_of_the_conduction_band_bottom_percent": {"Mo 4d": 74, "F 2p": 21, "the rest": 5}, "shares_of_the_highest_filled_state_percent": {"Mo 4d": 57, "F 2p": 39, "Cd 4d": 1, "the rest": 3}, "shares_of_the_lowest_empty_state_percent": {"Mo 4d": 75, "F 2p": 20, "the rest": 5}, "other_spins_edge_below_the_valence_band_top_eV": 2.66, "other_spins_edge_above_the_conduction_band_bottom_eV": 1.14, "top_and_bottom_have_opposite_spins": false}, "ground_state": {"method": "r²SCAN+U", "program": "our DFT code", "energy_above_hull_meV_per_atom": 0, "magnetic_order": "ferromagnetic", "kind_of_order_is_decided_in_this_method": false}, "notes_on_the_results": {"notes": ["The remaining notes are on the crystal's structure and ground state.", "The magnetic order is undecided, since the lowest states are too close to rank with confidence.", "The gap depends on the order: in r²SCAN+U and on the same k-points, another state, with opposed spins and no net moment, has a gap that is 0.06 eV wider.", "The electrons with a U may settle in several states, and this is the lowest that a search found in this cell."]}, "run_times": {"this_property": ["Our DFT code, r²SCAN+U single point with density of states (8 atoms, 6×6×6 k-mesh, 13×13×13 k-mesh for the density of states, spin-polarised): 22 s on 16 vCPUs (Intel Xeon)."]}}